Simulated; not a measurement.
{"formula": "NiWO4", "space_group": "P2/c", "property": "relaxed structure and ground state", "method": {"name": "PBE", "program": "dft", "in_general": "The crystal is relaxed with density functional theory in a plane-wave PAW code, using PBE, a GGA functional, with spin. DFT starts from a learned potential's guess (PET-MAD or PET-OMat) where that lies near the starting structure, and from the starting structure too where the guess goes far. A few collinear magnetic orders are tried wherever a moment survives, and the relaxation keeps the starting symmetry unless such an order lowers it. All this is at 0 K, for perfectly ordered crystals, without zero-point energy, spin–orbit coupling, a Hubbard U or long-range dispersion forces."}, "values": {"volume_Å3_per_atom": 10.87, "density_g_per_cm3": 7.8, "formation_energy_eV_per_atom": -1.671, "band_gap_eV": 1.15, "least_direct_gap_eV": 1.23, "magnetic_order": "antiferromagnetic", "net_spin_moment_μB_per_formula_unit": 0.0, "largest_atomic_spin_moment_μB": 1.51}, "structure": {"cell": {"a": 4.613, "b": 5.713, "c": 4.951, "beta": 90.04}, "sites": [["Ni", "2e", 0, 0.1544, 0.25], ["W", "2f", 0.5, 0.6783, 0.25], ["O", "4g", 0.2403, 0.1229, 0.5952], ["O", "4g", 0.2797, 0.3902, 0.0692]], "relaxed_in": "PBE", "starting_structure": "a measured one from the Crystallography Open Database", "before_relaxation": {"space_group": "P2/c", "cell": {"a": 4.599, "b": 5.661, "c": 4.907, "beta": 90.03}, "sites": [["Ni", "2e", 0, 0.1616, 0.25], ["W", "2f", 0.5, 0.6786, 0.25], ["O", "4g", 0.2356, 0.1228, 0.6047], ["O", "4g", 0.2759, 0.3895, 0.0796]]}}, "measured": ["Measured at an unlisted temperature: a = 4.599 Å, b = 5.661 Å, c = 4.907 Å and β = 90.03° (Weitzel, Zeitschrift für Kristallographie 144, 238, 1976; COD 8103678). The relaxed volume is 2.1% larger. In the measured cell, the relaxed fractional coordinates put every atom within 0.06 Å of its measured place."], "notes_on_the_results": {"notes": ["Relaxed NiWO₄: space group P2/c, 12 atoms in the primitive cell, 10.87 Å³ per atom, 7.80 g/cm³", "Neighbours: Ni has 6 O (2 at 2.04, 2 at 2.07 and 2 at 2.08 Å) [NiO₆ octahedron, angles 81 to 99°]. W has 6 O (2 at 1.82, 2 at 1.92 and 2 at 2.13 Å) [WO₆ octahedron, uneven bonds, angles 75 to 103°]. O1 has 1 W at 1.82 Å and 2 Ni at 2.04 and 2.08 Å. O2 has 2 W at 1.92 and 2.13 Å and 1 Ni at 2.07 Å. The shortest Ni–Ni distance is 3.04 Å, W–W 3.21 Å and Ni–W 3.51 Å.", "Formation energy: −1.671 eV per atom, from ferromagnetic fcc Ni (space group Fm-3m), bcc W (space group Im-3m) and O₂ molecules.", "Magnetism: antiferromagnetic, with no net moment. Spins are parallel out to 3.04 Å, and opposed in all of the Ni–Ni pairs at 4.61 Å and in none at 4.66 Å. The spins form alternating (100) layers, 4.6 Å apart. The moments within atomic spheres, whose radii are about 0.4 of each atom's shortest bond and so grow with it, are Ni ±1.51, O1 ±0.07 μB.", "This is the lowest state found from 13 collinear starts. On the structure relaxed from parallel spins, rougher runs with fewer k-points give the states these energies in meV per Ni, by the share of Ni–Ni pairs that are opposed: this order (none at 3.04 Å, all at 4.61 Å and none at 4.66 Å), −30; none at 3.04 Å, none at 4.61 Å and all at 4.66 Å, −18.2; half at 3.04 Å, all at 4.61 Å and half at 4.66 Å, −17.0; half at 3.04 Å, none at 4.61 Å and half at 4.66 Å, −14.4; all at 3.04 Å, none at 4.61 Å and all at 4.66 Å, −13.3; parallel, 0. With the full k-points, and relaxed only where that promised a gain, this state lies 30 meV per Ni below parallel spins. This order promised next to none, so its structure is the one to which the parallel start relaxed. The list leaves out further states, from −13.5 up.", "Band gap (PBE): 1.15 eV, indirect. The least direct gap is 1.23 eV. That is in the zone of the magnetic cell, which is twice as large as the crystal's primitive cell and folds its bands."]}, "run_times": {"this_calculation": ["PBE single point, 14 runs: from 3 s (12 atoms, 90 k-points, light settings) to 38 s (24 atoms, 48 k-points, spin-polarised, light settings) on 4 vCPUs, summing to 4.5 min.", "PBE single point, 6 runs (spin-polarised): from 4 s (24 atoms, 48 k-points, light settings) to 25 s (24 atoms, 150 k-points) on 16 vCPUs, summing to 75 s.", "PBE relaxation (12 atoms, 144 k-points, spin-polarised, 8 steps): 53 s on 16 vCPUs (Intel Xeon).", "PBE single point with band energies, 3 runs (24 atoms, 150 k-points, spin-polarised): from 14 s (bands at 15 k-points) to 31 s (bands at 41 k-points) on 16 vCPUs (AMD EPYC), summing to 73 s.", "Together these used 72 vCPU-minutes."]}}